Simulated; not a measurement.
{"formula": "CaBi2RuO6", "space_group": "C2", "property": "electronic permittivity and Born charges", "method": {"name": "HSE06 perturbation theory, with the ions held, on the structure from r²SCAN, in its magnetic order and averaged over that order's domains", "program": "dft", "known_error": "In our tests of HSE06 on 15 magnetic insulators, beside four in which it gave no value or didn't finish, the electronic permittivity was typically 6% from the measured one, and no crystal's mean error was much over 10%, except in two compounds of Eu, whose values were 20 and 51% too high, but no tested crystal had a moment on a 4d or 5d metal."}, "notes": ["The indices and the reflectance, at normal incidence, hold well below the gap and above the vibrations, and the polarisability is by Clausius and Mossotti's relation. A single permittivity is a mean over directions, and the single index and the reflectance follow from the mean electronic permittivity. The principal indices are listed lowest first, and the birefringence is their spread.", "Tensors have x along a and y in the plane of a and b, and a Born tensor is that of the atom at its site's listed position, with a row for each direction of the field. An element's sites are numbered in the structure's order.", "The structure's stability wasn't tested in HSE06.", "The values leave out spin–orbit coupling.", "The remaining notes are on the crystal's structure and ground state.", "The magnetic orders were compared without spin–orbit coupling, which is strong on Ru, and can change which is lowest.", "r²SCAN can choose the wrong magnetic order, or give one to a crystal that really has none."], "caution": "Some of these results are doubtful; see the notes after them.", "values": {"electronic_permittivity": 5.78, "refractive_index": 2.4, "principal_refractive_indices": [2.34, 2.389, 2.482], "birefringence": 0.141, "reflectance_below_the_gap": 0.17, "electronic_polarisability_Å3_per_formula_unit": 20.5, "electronic_permittivity_tensor": [[6.15, 0, 0.08], [0, 5.71, 0], [0.08, 0, 5.49]], "born_charges_e": [{"site": "Ca", "mean": 2.89, "tensor": [[2.66, 0, 0.14], [0, 2.53, 0], [0.54, 0, 3.48]]}, {"site": "Bi", "mean": 4.16, "tensor": [[3.87, -0.94, -0.16], [-0.56, 5.15, -0.11], [-0.5, -0.18, 3.45]]}, {"site": "Ru", "mean": 4.1, "tensor": [[5.23, 0, 0.92], [0, 2.86, 0], [1.59, 0, 4.2]]}, {"site": "O1", "mean": -2.38, "tensor": [[-2.8, -0.21, 0.39], [-0.45, -2.66, -0.01], [0.19, 0.04, -1.69]]}, {"site": "O2", "mean": -2.51, "tensor": [[-2.5, 0.35, 0.11], [0.02, -2.87, 0.24], [0.09, 0.27, -2.17]]}, {"site": "O3", "mean": -2.75, "tensor": [[-2.52, 0.75, -0.87], [0.5, -2.31, -0.12], [-0.84, -0.2, -3.44]]}]}, "structure": {"cell": {"a": 9.793, "b": 5.651, "c": 6.013, "beta": 122.76}, "sites": [["Ca", "2a", 0, 0, 0], ["Bi", "4c", 0.2404, 0.0406, 0.6971], ["Ru", "2b", 0, 0.4852, 0.5], ["O", "4c", 0.0726, 0.7205, 0.3312], ["O", "4c", 0.082, 0.2517, 0.3394], ["O", "4c", 0.2183, 0.4445, 0.8124]], "relaxed_in": "r²SCAN", "starting_structure": "a calculated one from the Alexandria database"}, "ground_state": {"method": "r²SCAN", "program": "dft", "energy_above_hull_meV_per_atom": 70, "magnetic_order": "antiferromagnetic"}, "notes_on_the_results": {"notes": ["Where the gap without exact exchange is narrow or closed, as it is here, HSE06's electronic permittivity can be far off. In our test on PbS, as HSE06 relaxed it, it was 24% too low.", "The remaining notes are on the crystal's structure and ground state.", "The crystal's relaxation began in space group R3 with 10 atoms in the primitive cell, and didn't keep that symmetry.", "Without a U, the gap in r²SCAN of a compound with moments on an open d shell can be several times too narrow."]}, "run_times": {"this_property": ["HSE06 single point (20 atoms, 32 k-points, spin-polarised): 82 s on 16 vCPUs (Intel Xeon).", "HSE06 DFPT permittivity and Born charges with their ground state (20 atoms, 32 k-points, spin-polarised): 68 min on 32 vCPUs (Intel Xeon).", "Together these used 37 vCPU-hours."]}}